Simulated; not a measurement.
{"formula": "CeY3N4", "space_group": "P2/c", "property": "relaxed structure and formation energy", "method": {"name": "r²SCAN", "program": "dft", "known_error": "On compounds other than oxides and halides in our tests, it missed measured formation enthalpies by 0.06 eV per atom and volumes by 1.6% on average. Its competing phases and elements may have used any of our builds. Put on one zero, their energies agreed within 0.13 meV per atom in nine of ten, but about one magnetic run in fifty ended in another state."}, "notes": ["A learned potential took the relaxation's first steps, and DFT finished it. No distortion of lower symmetry was looked for, except any that an order of spins or orbitals brings, so the crystal may be unstable against one.", "The hull is built from a list of measured and predicted phases of these elements, in the same method. Most of those were relaxed by a learned potential and then loosely by DFT, which in a few left the potential's cell as it was.", "In our tests the cohesive energies of 22 transition metals missed by 0.4 eV per atom on average, and a compound carries its elements' errors in proportion.", "The states at the Fermi level are averaged over about 0.1 eV.", "A label such as Y1 counts that element's sites, in the structure's order.", "The formation energy is relative to fcc Ce, hcp Y (ferromagnetic in r²SCAN, unlike the real metal; the moments lower that metal by about 40 meV per Y atom) and N₂ molecules.", "Our list of phases has no other structure of this formula, so none was compared.", "r²SCAN leaves the 4f electron of trivalent Ce at the Fermi level, which can make an insulator a metal. A partly filled 4f shell has several states in r²SCAN, and a calculation can end in one that is up to 0.1 eV per atom above the lowest.", "r²SCAN can give a metal moments that are too large, or that the real one lacks, and can choose the wrong order.", "The moment on Ce is the spin alone, without the orbital moment, which opposes the spin and is usually larger."], "caution": "Some of these results are doubtful; see the notes after them.", "values": {"formation_energy_eV_per_atom": -1.884, "energy_above_hull_meV_per_atom": 11, "cohesive_energy_eV_per_atom": 6.32, "band_gap_eV": 0.0, "states_at_fermi_level_per_eV_per_atom": 0.39, "unenhanced_sommerfeld_coefficient_mJ_per_K2_per_mol_of_atoms": 0.93, "density_g_per_cm3": 6.38, "volume_Å3_per_atom": 15.07, "magnetic_order": "antiferromagnetic", "kind_of_order_is_decided_in_this_method": false, "net_moment_μB_per_formula_unit": 0.0, "dimensions_of_bonding": 3, "is_polar": false, "nearest_neighbours_Å": {"Y–N": 2.45, "Ce–N": 2.47}, "neighbours": {"Ce": "6 N (2 at 2.47, 2 at 2.48 and 2 at 2.49 Å), 10 Y at 3.47 to 3.52 Å and 2 Ce at 3.50 Å [CeN₆ octahedron]", "Y1": "6 N (2 at 2.46, 2 at 2.47 and 2 at 2.48 Å), 4 Ce (1 at 3.47, 2 at 3.49 and 1 at 3.52 Å) and 8 Y (4 at 3.48 and 4 at 3.49 Å) [YN₆ octahedron]", "Y2": "6 N (2 at 2.45 and 4 at 2.47 Å), 10 Y at 3.46 to 3.52 Å and 2 Ce at 3.49 Å [YN₆ octahedron]", "Y3": "6 N (4 at 2.46 and 2 at 2.48 Å), 8 Y at 3.46 to 3.52 Å and 4 Ce (2 at 3.49 and 2 at 3.51 Å) [YN₆ octahedron]", "N1": "4 Y (1 at 2.46, 1 at 2.47 and 2 at 2.48 Å) and 2 Ce at 2.48 and 2.49 Å", "N2": "5 Y (1 at 2.45, 2 at 2.46 and 2 at 2.47 Å) and 1 Ce at 2.47 Å"}, "lowest_mixture_of_other_formulas": [{"formula": "YN", "space_group": "Fm-3m", "share_of_atoms": 0.75, "formation_energy_eV_per_atom": -1.959, "structure_is_from": "the Materials Project"}, {"formula": "CeN", "space_group": "Fm-3m", "share_of_atoms": 0.25, "formation_energy_eV_per_atom": -1.7, "structure_is_from": "the Materials Project"}], "energy_above_that_mixture_meV_per_atom": 11}, "structure": {"cell": {"a": 6.052, "b": 6.987, "c": 6.047, "beta": 109.48}, "sites": [["Ce", "2e", 0, 0.1268, 0.25], ["Y", "2e", 0, 0.6231, 0.25], ["Y", "2f", 0.5, 0.377, 0.25], ["Y", "2f", 0.5, 0.8727, 0.25], ["N", "4g", 0.2519, 0.1265, 0.0005], ["N", "4g", 0.2508, 0.3757, 0.5]], "relaxed_in": "r²SCAN", "before_relaxation": {"source": "a calculated one from the Alexandria database", "space_group": "P2/c", "cell": {"a": 6.059, "b": 6.997, "c": 6.063, "beta": 109.48}, "sites": [["Ce", "2e", 0, 0.1276, 0.25], ["Y", "2e", 0, 0.6232, 0.25], ["Y", "2f", 0.5, 0.3772, 0.25], ["Y", "2f", 0.5, 0.8729, 0.25], ["N", "4g", 0.2476, 0.1242, 0.0009], ["N", "4g", 0.2498, 0.3735, 0.4979]]}}, "notes_on_the_results": {"notes": ["Through its 6 N, Ce shares edges with 2 Ce and 10 Y, and corners with 6 Y. Through its 6 N, Y1 shares edges with 4 Ce and 8 Y, and corners with 6 Y (Y–N–Y 179 to 180°). Through its 6 N, Y2 shares edges with 2 Ce and 10 Y, and corners with 4 Ce and 2 Y (Y–N–Y 180°). Through its 6 N, Y3 shares edges with 4 Ce and 8 Y, and corners with 2 Ce and 4 Y (Y–N–Y 179 to 180°).", "The relaxed crystal is itself among the listed phases, one from Alexandria.", "The magnetic order is undecided, since the lowest states are too close to rank with confidence."]}, "run_times": {"relaxation_and_ground_state": ["The learned potential PET-MAD, first guess at the structure, which DFT may not use (16 atoms): 22 s on 4 vCPUs (AMD EPYC).", "r²SCAN single point, 2 runs (16 atoms): 55 s (128 k-points, light settings) and 71 s (40 k-points, spin-polarised) on 4 vCPUs (Intel Xeon).", "r²SCAN single point, 17 runs (spin-polarised): from 13 s (16 atoms, 128 k-points, light settings) to 93 s (32 atoms, 192 k-points) on 16 vCPUs (Intel Xeon), summing to 11 min.", "r²SCAN relaxation (16 atoms, 160 k-points, spin-polarised, 5 steps): 32 s on 16 vCPUs (Intel Xeon).", "r²SCAN single point with band energies (32 atoms, 192 k-points, bands at 158 k-points, spin-polarised): 3.4 min on 16 vCPUs (Intel Xeon).", "Together these used 4.2 vCPU-hours."]}}